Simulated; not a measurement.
{"material": "amorphous Ge₁₉Se₇₂S₉", "nominal_atomic_percent": {"Ge": 19.0, "S": 9.0, "Se": 72.0}, "how_its_cells_were_made": "A learned potential (a NEP) cooled 6 melts of about 100 atoms (starting temperature 1200 K) at 0.7 K/ps, under 0.3 GPa, and another, PET-MAD, annealed them. VASP, in r²SCAN+rVV10 without spin, then relaxed each glass's atoms and volume at 0 K. The melts were cooled under a load, which was chosen to bring six trial glasses near their measured densities. So fast a quench leaves more disorder than a real glass has, and the composition may really crystallise or unmix.", "cell": "Number 5 of 6. One cell's values scatter about the glass's.", "atoms_in_the_cell": {"Ge": 19, "S": 9, "Se": 72}, "structure": {"method": "A learned potential's quench, last relaxed in r²SCAN+rVV10 by our DFT code.", "cubic_cell_side_angstrom": 14.573, "positions_angstrom": {"Ge": [[5.89, 1.39, 12.05], [2.49, 13.23, 6.4], [13.19, 9.18, 14.19], [5.31, 9.29, 2.07], [4.33, 12.4, 12.2], [1.95, 14.35, 3.09], [12.53, 3.68, 8.2], [9.3, 11.02, 6.98], [8.43, 10.02, 3.64], [8.54, 7.94, 1.65], [12.02, 11.11, 12.26], [11.63, 6.42, 1.14], [10.35, 3.69, 2.89], [10.29, 13.0, 9.86], [12.98, 14.29, 3.35], [0.35, 6.2, 14.41], [6.3, 4.13, 10.86], [2.8, 6.76, 1.92], [3.96, 9.79, 9.76]], "S": [[8.65, 10.18, 1.39], [3.93, 5.96, 3.67], [0.7, 6.05, 2.05], [9.15, 7.89, 3.78], [9.52, 6.43, 0.39], [10.62, 2.52, 7.84], [11.92, 5.29, 3.01], [8.82, 8.82, 6.82], [11.9, 8.87, 12.39]], "Se": [[0.81, 8.44, 13.75], [9.83, 11.92, 11.95], [5.6, 5.04, 7.5], [13.9, 11.72, 5.87], [0.05, 0.57, 13.13], [13.19, 5.24, 6.53], [10.9, 13.87, 2.26], [11.86, 0.16, 10.28], [11.22, 11.46, 8.3], [12.33, 8.56, 1.72], [9.75, 2.9, 0.72], [11.75, 6.97, 7.05], [12.23, 4.75, 10.32], [10.34, 1.95, 9.97], [2.19, 2.1, 10.48], [6.12, 10.12, 4.16], [5.76, 10.91, 0.38], [5.4, 3.52, 13.0], [2.97, 11.89, 10.28], [7.01, 13.95, 5.14], [13.33, 2.08, 3.48], [8.42, 14.03, 8.82], [5.16, 5.83, 9.63], [9.43, 8.12, 10.12], [3.71, 2.45, 3.64], [0.73, 12.25, 7.68], [6.47, 11.67, 11.52], [2.14, 8.26, 10.06], [2.9, 11.59, 4.72], [1.49, 3.23, 8.56], [3.98, 0.14, 12.68], [2.73, 8.85, 6.57], [14.18, 1.99, 7.88], [2.1, 1.83, 1.94], [7.09, 13.75, 0.01], [7.43, 12.05, 8.01], [5.72, 9.45, 11.35], [7.95, 0.53, 12.86], [8.53, 6.83, 11.78], [11.23, 2.29, 4.6], [13.91, 6.34, 9.9], [11.27, 14.27, 14.57], [4.91, 4.2, 2.75], [9.83, 11.59, 4.71], [11.7, 2.01, 14.37], [3.62, 6.33, 14.28], [1.58, 0.54, 5.31], [8.63, 4.58, 11.06], [12.87, 8.14, 8.84], [2.35, 7.09, 8.01], [0.12, 13.13, 2.21], [13.05, 11.53, 14.35], [12.74, 5.48, 13.84], [12.49, 13.58, 5.61], [7.52, 0.79, 3.4], [3.53, 11.21, 14.09], [6.3, 7.25, 1.3], [5.5, 0.79, 6.41], [0.59, 13.24, 11.91], [4.32, 13.9, 7.8], [4.77, 9.59, 7.51], [8.04, 3.51, 5.6], [13.51, 12.09, 10.63], [8.17, 4.46, 3.44], [7.98, 5.3, 7.09], [6.16, 2.03, 9.76], [6.0, 0.58, 1.56], [2.96, 9.11, 2.28], [3.9, 13.0, 3.13], [2.0, 4.8, 13.46], [7.59, 8.5, 8.62], [0.21, 2.48, 11.75]]}}, "density": {"method": "The volume that VASP's r²SCAN+rVV10 gave after the learned potential's quench.", "known_error": "It was about 4% under the measured density in 32 chalcogenide glasses and films.", "g_per_cm3": 3.95}, "thermal_conductivity": {"method": "Calculated by the harmonic theory of Allen and Feldman, in r²SCAN+rVV10 without spin, by our plane-wave PAW DFT code. That relaxed the cell's atoms again at its volume, to 0.003 eV/Å, and found its force constants by perturbation theory, at 300 eV and Γ. They were interpolated to 4×4×4 wavevectors, with the long-ranged forces of the Born charges. A mode's diffusivity sums its couplings to the others by the heat flux, and we gave that sum's delta function a Gaussian's standard deviation of 0.4 meV, which is four spacings of the lower half of the modes. The modes have Bose–Einstein statistics, and the structure is frozen at every temperature. Anharmonicity, the long free paths of sound waves, any electrons' heat and a film's interfaces are left out.", "known_error": "It usually reads low, and it failed its check on changes. For about 35 chalcogenide glasses and films at room temperature, it gave a median of about 0.75 of the measured value, and 0.6 to 1.15 for eight in ten. Most bulk selenides read about 0.7, as did Ge₂Sb₂Te₅, the best-measured film, while one laboratory's films and two Te-rich glasses mostly read high. It followed the changes among bulk Ge–Ga–Se glasses, but among like tellurides it did worse than assuming none. Other temperatures are unchecked, and many such glasses soften or crystallise below 600 K.", "at_300_k_w_per_m_k": 0.132, "along_x_y_and_z_at_300_k_w_per_m_k": [0.126, 0.152, 0.119], "by_temperature_w_per_m_k": {"100 K": 0.121, "150 K": 0.127, "200 K": 0.13, "250 K": 0.132, "300 K": 0.132, "400 K": 0.133, "500 K": 0.134, "600 K": 0.134}}, "dielectric_response": {"method": "Perturbation theory in r²SCAN+rVV10 by our DFT code, on one shifted k-point, with the ions' part from the harmonic modes at Γ. One soft mode can dominate that part in a cell.", "known_error": "These weren't checked against measurements, and defect levels in a quenched cell's gap can inflate them. In 99 chalcogenide cells the electronic constant was a median 6% above that of a method in VASP, and the static one 9%.", "electronic_dielectric_constant": 6.08, "static_dielectric_constant": 7.55, "mean_born_charges_e": {"Ge": 2.41, "S": -1.35, "Se": -0.47}}, "run_times": ["r²SCAN+rVV10 relaxation, perturbation theory with a field and Allen–Feldman sums in our DFT code (100 atoms): 1,029 s on 16 vCPUs (AMD EPYC)."]}